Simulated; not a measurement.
{"material": "amorphous Hf₀.₆Sc₀.₄O₁.₃₁N₀.₃₃ on GaN", "family": "amorphous insulators on GaN and silicon carbide", "design": {"channel": "GaN", "host": "Hf", "guest": "Sc", "share": 0.4, "nitrogen": 0.2}, "what": "one cell of amorphous Hf₀.₆Sc₀.₄O₁.₃₁N₀.₃₃", "formula": "Hf24Sc16N14O51", "method": "Quenched from the melt with the learned potential PET-MAD, which also gave the vibrations, and relaxed with its cell in r²SCAN (our DFT code). The gap with vibrations is from one snapshot, so its difference from the gap at rest is noisy. A gap is at Γ. It passes over one filled level for every 20 anions, and up to as many empty ones that are spread over fewer than ten atoms. The optical permittivity is from r²SCAN in VASP.", "check_against_measurements": {"summary": "Barriers for holes were compared with 18 photoemission values from three groups, mostly of simple oxides on GaN. A change of insulator within one group's values was 0.63 eV off, against 1.03 eV for predicting no change, but among the metal oxides alone it was hardly better than predicting no change. Barriers for electrons failed the same check (1.6 eV off, no better than no change), and oxynitrides, the interface's own dipole and the other properties are unchecked.", "properties": {"barrier for holes": {"bar": "missed, with an error in a change of 0.63 eV, where 0.5 was allowed and predicting no change gives 1.03", "least_change_taken_as_resolved": "0.65 eV"}}, "failed": {"barrier for electrons": "an error in a change of 1.63 eV, against a bar of 0.50 and 1.60 for predicting no change"}}, "known_limit": "Against 12 measured cases on GaN and SiC, ten of this method's conduction edges were within about 0.8 eV, as often high as low. MgO's was about 3 eV too low, and that of an oxide of Al and Ti 1.5 eV too high. So a change in the barrier for electrons between insulators was no better than predicting none.", "caveats": ["By our own rule, a cell is partly crystallised if its cations' strongest Bragg peak is over half a perfect crystal's. Glassy ones have 0.15 to 0.4 of it, and some lie between.", "The hybrid's gaps of these glasses can miss those of real films by about 2 eV either way. Silica's is 9.9 eV against a measured 8.9 (Afanas'ev and Stesmans, 2000), and MgO's barriers on GaN are 2.3 eV for holes and 0.1 for electrons, against a measured 1.2 and 2.8 (Supardan and colleagues, 2019)."], "quench_ps": 13.8, "partly_crystallised": false, "density_g_cm3": 7.281, "optical_permittivity_zz": 4.722, "gap_ev": {"r2scan": 3.433, "hse06": 4.357, "dielectric_dependent_pbe0": 4.786, "dielectric_dependent_pbe0_with_vibrations": 4.648}, "cations": {"Hf": {"anions_around": 6.125, "median_bond_angstrom": 2.12}, "Sc": {"anions_around": 5.812, "median_bond_angstrom": 2.139}}, "largest_force_left_ev_angstrom": 0.056, "structure_from_learned_potential": {"lattice_angstrom": [[11.102, 0.0, 0.0], [0.0, 11.102, 0.0], [0.0, 0.0, 11.102]], "sites_fractional": [["O", 0.4708, 0.7929, 0.0446], ["O", 0.1437, 0.2737, 0.2843], ["O", 0.8596, 0.8674, 0.6349], ["O", 0.6621, 0.9995, 0.5532], ["N", 0.2608, 0.1336, 0.1424], ["O", 0.9021, 0.1916, 0.197], ["Sc", 0.1007, 0.6622, 0.4892], ["Sc", 0.1512, 0.8385, 0.1234], ["Hf", 0.4527, 0.1352, 0.1222], ["O", 0.7484, 0.3192, 0.5202], ["Hf", 0.5675, 0.6304, 0.7696], ["O", 0.1313, 0.4943, 0.5787], ["N", 0.0448, 0.162, 0.9528], ["Sc", 0.6534, 0.5793, 0.2339], ["Sc", 0.8922, 0.2632, 0.0229], ["O", 0.0051, 0.6856, 0.6533], ["Hf", 0.7716, 0.36, 0.7018], ["Sc", 0.6225, 0.8554, 0.9494], ["O", 0.9637, 0.8311, 0.8813], ["O", 0.2714, 0.0614, 0.5105], ["Hf", 0.0595, 0.2063, 0.7604], ["Hf", 0.132, 0.5682, 0.9959], ["Hf", 0.5661, 0.1276, 0.8487], ["O", 0.0398, 0.6873, 0.1115], ["N", 0.4618, 0.4961, 0.4048], ["N", 0.6417, 0.7354, 0.6232], ["Hf", 0.8582, 0.7029, 0.9985], ["O", 0.6947, 0.4153, 0.3064], ["O", 0.6615, 0.4678, 0.7915], ["N", 0.4506, 0.5258, 0.885], ["Hf", 0.5984, 0.3991, 0.9576], ["O", 0.8092, 0.0983, 0.9958], ["O", 0.9734, 0.5901, 0.8968], ["O", 0.0822, 0.2261, 0.5681], ["Sc", 0.82, 0.2256, 0.3544], ["N", 0.4135, 0.284, 0.2348], ["Hf", 0.3268, 0.8595, 0.8947], ["N", 0.9415, 0.346, 0.7682], ["O", 0.4241, 0.0266, 0.288], ["Hf", 0.5482, 0.897, 0.6673], ["N", 0.2952, 0.6812, 0.475], ["O", 0.0626, 0.4386, 0.1022], ["O", 0.6437, 0.9081, 0.2911], ["Sc", 0.7363, 0.0219, 0.1605], ["Hf", 0.5781, 0.0381, 0.3989], ["Hf", 0.5349, 0.3294, 0.358], ["Hf", 0.2777, 0.8676, 0.4405], ["O", 0.2214, 0.8541, 0.7551], ["O", 0.285, 0.5338, 0.125], ["O", 0.8857, 0.0931, 0.4814], ["Sc", 0.3102, 0.6276, 0.2939], ["O", 0.2507, 0.7163, 0.983], ["Hf", 0.5212, 0.6757, 0.4781], ["Sc", 0.3559, 0.1864, 0.6199], ["O", 0.7006, 0.6911, 0.9076], ["O", 0.5785, 0.9933, 0.0841], ["O", 0.7236, 0.1827, 0.7416], ["O", 0.6969, 0.6299, 0.4206], ["N", 0.837, 0.527, 0.6252], ["O", 0.1428, 0.542, 0.3393], ["O", 0.7705, 0.3801, 0.9864], ["O", 0.0053, 0.9577, 0.1329], ["Hf", 0.8085, 0.0421, 0.6481], ["Hf", 0.3303, 0.4898, 0.5332], ["O", 0.2793, 0.3194, 0.4572], ["O", 0.5598, 0.5104, 0.0989], ["O", 0.4623, 0.8656, 0.4954], ["O", 0.4587, 0.5854, 0.6284], ["Sc", 0.2493, 0.35, 0.1509], ["O", 0.7905, 0.8669, 0.0469], ["Hf", 0.0669, 0.0507, 0.507], ["Sc", 0.1024, 0.3624, 0.4415], ["N", 0.484, 0.7983, 0.8097], ["Sc", 0.4795, 0.8593, 0.2113], ["O", 0.502, 0.2902, 0.8194], ["O", 0.927, 0.6377, 0.4165], ["O", 0.5732, 0.2239, 0.0168], ["O", 0.5006, 0.6918, 0.2793], ["Sc", 0.4219, 0.6169, 0.0365], ["O", 0.4665, 0.0658, 0.7036], ["N", 0.6622, 0.1584, 0.2946], ["Hf", 0.954, 0.9937, 0.9653], ["O", 0.475, 0.1894, 0.4661], ["Sc", 0.0758, 0.123, 0.1874], ["O", 0.8166, 0.6116, 0.1545], ["O", 0.4084, 0.0474, 0.9388], ["O", 0.3639, 0.3674, 0.6571], ["O", 0.1859, 0.9481, 0.9803], ["O", 0.1741, 0.4845, 0.8343], ["Hf", 0.3397, 0.3906, 0.8316], ["Hf", 0.294, 0.1666, 0.3443], ["Sc", 0.9868, 0.5489, 0.2373], ["Hf", 0.8048, 0.478, 0.447], ["O", 0.1321, 0.047, 0.3392], ["Hf", 0.0481, 0.8556, 0.7109], ["O", 0.6681, 0.9657, 0.8003], ["O", 0.306, 0.3075, 0.9873], ["N", 0.2755, 0.8129, 0.26], ["O", 0.9356, 0.3937, 0.3578], ["Sc", 0.2358, 0.1294, 0.9584], ["Hf", 0.011, 0.5138, 0.731], ["O", 0.2403, 0.2058, 0.7773], ["Hf", 0.8178, 0.7069, 0.5669], ["N", 0.9947, 0.0409, 0.7132], ["N", 0.1068, 0.8654, 0.5216]]}, "structure_after_r2scan": {"lattice_angstrom": [[10.921, 0.168, 0.156], [0.168, 11.158, 0.008], [0.156, 0.008, 11.263]], "sites_fractional": [["O", 0.467, 0.7941, 0.0422], ["O", 0.1446, 0.27, 0.2931], ["O", 0.8553, 0.8665, 0.641], ["O", 0.6622, 0.0002, 0.5504], ["N", 0.2609, 0.1389, 0.1385], ["O", 0.9125, 0.1999, 0.2006], ["Sc", 0.1025, 0.6657, 0.4888], ["Sc", 0.1492, 0.8311, 0.1257], ["Hf", 0.4547, 0.131, 0.1204], ["O", 0.7491, 0.3214, 0.5244], ["Hf", 0.568, 0.6317, 0.7676], ["O", 0.1352, 0.4981, 0.578], ["N", 0.0422, 0.1581, 0.9438], ["Sc", 0.6484, 0.569, 0.2367], ["Sc", 0.8913, 0.2554, 0.0286], ["O", 0.0038, 0.6866, 0.6524], ["Hf", 0.7736, 0.3628, 0.7022], ["Sc", 0.6197, 0.8569, 0.9449], ["O", 0.9679, 0.8331, 0.8811], ["O", 0.27, 0.0621, 0.5119], ["Hf", 0.0576, 0.2045, 0.7579], ["Hf", 0.1328, 0.5668, 0.9961], ["Hf", 0.5632, 0.1311, 0.8425], ["O", 0.0355, 0.6857, 0.1111], ["N", 0.4635, 0.4952, 0.3992], ["N", 0.6372, 0.7384, 0.6194], ["Hf", 0.854, 0.6977, 0.0027], ["O", 0.6988, 0.4041, 0.3092], ["O", 0.6656, 0.4707, 0.7987], ["N", 0.4469, 0.5309, 0.8848], ["Hf", 0.5983, 0.3975, 0.9597], ["O", 0.813, 0.0931, 0.0093], ["O", 0.9723, 0.59, 0.8992], ["O", 0.0859, 0.2284, 0.5668], ["Sc", 0.818, 0.2291, 0.3519], ["N", 0.4153, 0.2807, 0.2329], ["Hf", 0.3216, 0.8589, 0.8954], ["N", 0.9451, 0.3512, 0.7639], ["O", 0.4216, 0.0227, 0.2886], ["Hf", 0.544, 0.9006, 0.6654], ["N", 0.3001, 0.6843, 0.4715], ["O", 0.0654, 0.4406, 0.1065], ["O", 0.6459, 0.9014, 0.2909], ["Sc", 0.7389, 0.0078, 0.1632], ["Hf", 0.5781, 0.0318, 0.3978], ["Hf", 0.533, 0.3237, 0.355], ["Hf", 0.2755, 0.8723, 0.4321], ["O", 0.2194, 0.859, 0.7577], ["O", 0.2845, 0.5347, 0.1253], ["O", 0.8862, 0.0958, 0.4782], ["Sc", 0.3162, 0.6228, 0.2946], ["O", 0.2463, 0.7169, 0.9824], ["Hf", 0.5179, 0.68, 0.4796], ["Sc", 0.3484, 0.1898, 0.6156], ["O", 0.6987, 0.6912, 0.9074], ["O", 0.5779, 0.9866, 0.0881], ["O", 0.7287, 0.1849, 0.7432], ["O", 0.693, 0.6257, 0.4195], ["N", 0.8352, 0.5291, 0.6242], ["O", 0.1457, 0.5425, 0.3401], ["O", 0.7703, 0.3763, 0.9898], ["O", 0.0001, 0.9567, 0.1423], ["Hf", 0.8058, 0.0421, 0.6466], ["Hf", 0.3345, 0.4899, 0.534], ["O", 0.2846, 0.322, 0.4569], ["O", 0.5574, 0.5074, 0.1001], ["O", 0.4597, 0.8702, 0.4961], ["O", 0.4631, 0.5825, 0.6266], ["Sc", 0.2458, 0.3499, 0.1524], ["O", 0.7881, 0.8613, 0.0467], ["Hf", 0.0664, 0.0534, 0.5099], ["Sc", 0.1038, 0.3671, 0.4448], ["N", 0.4844, 0.8023, 0.8086], ["Sc", 0.4794, 0.8562, 0.208], ["O", 0.5073, 0.2983, 0.8199], ["O", 0.9267, 0.6439, 0.4167], ["O", 0.5702, 0.2207, 0.0121], ["O", 0.5041, 0.6913, 0.2774], ["Sc", 0.4209, 0.6187, 0.0369], ["O", 0.4653, 0.0753, 0.7004], ["N", 0.6649, 0.1514, 0.2939], ["Hf", 0.9635, 0.9887, 0.9726], ["O", 0.4721, 0.1846, 0.4604], ["Sc", 0.0805, 0.1163, 0.198], ["O", 0.8127, 0.6066, 0.1564], ["O", 0.4107, 0.0486, 0.9363], ["O", 0.366, 0.3668, 0.6565], ["O", 0.1807, 0.9512, 0.987], ["O", 0.1764, 0.494, 0.8295], ["Hf", 0.3417, 0.395, 0.8295], ["Hf", 0.2966, 0.1662, 0.347], ["Sc", 0.9874, 0.551, 0.2408], ["Hf", 0.8006, 0.4776, 0.4506], ["O", 0.1451, 0.0367, 0.3411], ["Hf", 0.045, 0.856, 0.7091], ["O", 0.6646, 0.9687, 0.7963], ["O", 0.2924, 0.316, 0.9825], ["N", 0.2774, 0.8079, 0.2551], ["O", 0.9389, 0.4003, 0.3602], ["Sc", 0.2354, 0.1352, 0.9572], ["Hf", 0.0131, 0.5179, 0.7325], ["O", 0.2396, 0.2068, 0.776], ["Hf", 0.8194, 0.7084, 0.5656], ["N", 0.9958, 0.0417, 0.7], ["N", 0.1068, 0.8652, 0.5208]]}, "run_times": ["r²SCAN and HSE06 on the channel's crystal in our DFT code (4 atoms): 11 s on 16 vCPUs (Intel Xeon).", "melt, quench and vibrations of the glass with PET-MAD, 6 runs (105 atoms): 1,985 to 2,296 s each on 4 vCPUs (AMD EPYC).", "r²SCAN relaxation of the glass in our DFT code, 6 runs (105 atoms): 165 to 854 s each on 16 vCPUs (AMD EPYC, Intel Xeon).", "levels of the glass in our DFT code, once with HSE06 and twice with dielectric-dependent PBE0, 6 runs (105 atoms): 443 to 799 s each on 16 vCPUs (AMD EPYC, Intel Xeon).", "melt and quench of the insulator on the channel with PET-MAD, 10 runs (287 atoms): 928 to 1,371 s each on 16 vCPUs (AMD EPYC, Intel Xeon).", "r²SCAN relaxation of the stack in our DFT code, 10 runs (377 atoms): 457 to 1,034 s each on 16 vCPUs (AMD EPYC, Intel Xeon)."]}